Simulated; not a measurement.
{"material": "PtTe₂ on diamond(111)", "family": "contacts to diamond", "design": {"semiconductor": "diamond", "face": "(111)", "contact": "PtTe2", "termination": null}, "name": "PtTe₂ on diamond(111)", "semiconductor": "diamond", "semiconductor_face": "(111)", "contact": "PtTe2", "contact_structure": "relaxed from COD 1537197", "contact_space_group": "P-3m1", "spin": "none, so any magnetic order is left out", "terminating_element": null, "segregated_element": null, "method": "Periodic cells of alternating semiconductor and contact, each with two interfaces and its own orientation of the contact, which takes the strain. The learned potential PET-MAD chose each cell's endings and arrangement. Our DFT code then relaxed all but the semiconductor's middle in r²SCAN (PAW, 480 eV). A barrier joins r²SCAN's Fermi level to the bulk's HSE06 band edges through the electrostatic potential in that middle, with spin–orbit coupling in the valence edge. It and the interface energy are means of the cell's two interfaces. The interface energy is against the bulk semiconductor and the strained contact, whose strain energy is the learned potential's, at the chemical potentials given, which are in the middle of any range that is left free, and against the pure element for any added atoms. That with no reservoir has each cell at the potentials that favour it least, of those that the two crystals allow. A relaxation has settled once its forces are under 0.12 eV/Å and the next step promises under 0.03 eV, or once they are under 0.35 eV/Å and two steps have gained under 0.03 eV.", "check_against_measurements": {"summary": "This method failed its comparison with measurements on such contacts. Against published hole barriers of 38 contacts on bare or terminated diamond, it was 0.62 eV off (root mean square), and 0.31 eV too high on average. The difference between two contacts or terminations was 0.66 eV off, which ties with the 0.67 eV of predicting none. Compounds and interface energies are unchecked. That comparison came before terminated faces were made to keep their order, and a rerun of most of those cases was no better. The calculated gap is 5.30 eV, against a measured 5.47 (as quoted by Baumann and Nemanich, Journal of Applied Physics 83, 2072, 1998). So these values are this method's, and aren't known to be a real contact's.", "properties": {}}, "notes": ["every interface is clean and at 0 K; the search lets the outer 3 to 4 Å of each crystal mix, which for a reactive metal can take up most or all of the contact, as that may be only 11 Å thick", "the search is short and can miss the lowest arrangement, and the barriers have no image lowering or band bending", "the k-mesh is shifted to leave out the zone's centre, so states at a band's very edge aren't sampled; a negative barrier means that the Fermi level lies in the band, and its size is rough", "VASP supplied the band edges' small steps from the k-mesh to the true extrema, and the spin–orbit shift"], "electron_barrier_eV": 4.36, "hole_barrier_eV": 0.93, "hse06_band_gap_eV": 5.3, "interface_energy_J_per_m2": 3.67, "interface_energy_with_no_reservoir_J_per_m2": 4.04, "values_are": "means over the cells", "cells_without_a_result": 0, "barrier_standard_error_eV": 0.1, "barrier_standard_error_is": "from the 0.14 eV by which such a contact's cells usually scatter", "chemical_potentials_against_the_elements_eV": {"C": 0.0, "Pt": -0.64, "Te": -0.32}, "cells": [{"contact_face": "(0001)", "contact_strains_percent": [-5.0, -5.0], "area_angstrom2": 38.4, "formula": "C140Pt9Te13", "electron_barrier_eV": 4.36, "hole_barrier_eV": 0.94, "interface_energy_J_per_m2": 3.62, "rough_electron_barriers_at_the_semiconductors_upper_and_lower_faces_from_the_field_in_its_middle_eV": [4.44, 4.28], "k_mesh": [6, 6, 1], "largest_force_eV_per_angstrom": 0.118, "relaxation_settled": true, "thickest_mixed_layer_angstrom": 0.0, "contact_atoms": 22, "contact_atoms_over_3.6_angstrom_from_the_semiconductors": 12, "structure_from_the_learned_potential": {"lattice_angstrom": [[-1.259, 6.541, 0.0], [-5.035, -4.361, 0.0], [-1.718, -4.947, 36.992]], "species": ["Te", "Te", "Te", "Pt", "Pt", "Pt", "C", "C", "C", "C", "C", "C", "C", "C", "C", "C", "C", "C", "C", "C", "C", "C", "C", "C", "C", "C", "C", "C", "C", "C", "C", "C", "C", "C", "C", "C", "C", "C", "C", "C", "C", "C", "C", "C", "C", "C", "C", "C", "C", "C", "C", "C", "C", "C", "C", "C", "C", "C", "C", "C", "C", "C", "C", "C", "C", "C", "C", "C", "C", "C", "C", "C", "C", "C", "C", "C", "C", "C", "C", "C", "C", "C", "C", "C", "C", "C", "C", "C", "C", "C", "C", "C", "C", "C", "C", "C", "C", "C", "C", "C", "C", "C", "C", "C", "C", "C", "C", "C", "C", "C", "C", "C", "C", "C", "C", "C", "C", "C", "C", "C", "C", "C", "C", "C", "C", "C", "C", "C", "C", "C", "C", "C", "C", "C", "C", "C", "C", "C", "C", "C", "C", "C", "C", "C", "C", "C", "Te", "Pt", "Pt", "Pt", "Te", "Te", "Te", "Te", "Te", "Te", "Pt", "Pt", "Pt", "Te", "Te", "Te"], "cartesian_positions_angstrom": [[-5.042, 0.004, -12.364], [-3.779, 3.636, -11.619], [-1.262, 0.724, -10.742], [-1.488, 3.303, -10.356], [-5.209, 1.813, -10.359], [-3.386, -0.756, -10.347], [-5.037, 2.853, -8.495], [-2.463, 2.929, -8.493], [-2.557, -1.419, -8.489], [-1.255, 0.728, -8.477], [-1.24, 5.094, -8.444], [-5.039, -1.444, -8.437], [-3.771, 0.709, -8.438], [-3.77, 3.636, -8.097], [-5.031, -2.916, -8.038], [-1.264, -0.722, -8.036], [-2.506, 1.459, -8.031], [-1.244, 3.642, -7.936], [-5.025, 1.443, -7.931], [-3.782, -0.725, -7.923], [-3.774, 3.634, -6.454], [-2.509, 1.455, -6.428], [-5.031, -2.912, -6.43], [-1.258, -0.721, -6.43], [-1.25, 3.642, -6.39], [-5.028, 1.445, -6.386], [-3.78, -0.725, -6.38], [-2.521, 4.365, -5.919], [-3.769, 2.184, -5.922], [-3.772, -2.186, -5.921], [-1.252, 2.179, -5.914], [-2.513, 0.003, -5.912], [0.002, -0.004, -5.914], [-5.028, 0.001, -5.882], [-1.255, 2.176, -4.366], [-2.513, 0.003, -4.367], [-3.769, 2.183, -4.369], [-2.521, 4.362, -4.368], [-3.772, -2.187, -4.369], [0.0, -0.0, -4.363], [-5.035, -0.003, -4.349], [-5.032, -1.462, -3.854], [-1.262, 5.085, -3.849], [-3.769, 0.729, -3.854], [-5.029, 2.907, -3.856], [-1.258, 0.725, -3.853], [-2.514, 2.907, -3.859], [-2.516, -1.452, -3.86], [-5.036, -1.454, -2.313], [-1.259, 5.088, -2.313], [-3.777, 0.727, -2.313], [-5.036, 2.907, -2.313], [-1.259, 0.727, -2.313], [-2.518, 2.907, -2.313], [-2.518, -1.454, -2.313], [-3.777, -0.727, -1.799], [-5.036, 1.454, -1.799], [-2.518, 1.454, -1.799], [-3.777, 3.634, -1.799], [-5.036, -2.907, -1.799], [-1.259, 3.634, -1.799], [-1.259, -0.727, -1.799], [-3.777, -0.727, -0.257], [-5.036, 1.454, -0.257], [-2.518, 1.454, -0.257], [-3.777, 3.634, -0.257], [-5.036, -2.907, -0.257], [-1.259, 3.634, -0.257], [-1.259, -0.727, -0.257], [-2.518, 0.0, 0.257], [-3.777, 2.18, 0.257], [-1.259, 2.18, 0.257], [-2.518, 4.361, 0.257], [-3.777, -2.18, 0.257], [-5.036, 0.0, 0.257], [-1.259, 6.541, 0.257], [-2.518, 0.0, 1.799], [-3.777, 2.18, 1.799], [-1.259, 2.18, 1.799], [-2.518, 4.361, 1.799], [-3.777, -2.18, 1.799], [-5.036, 0.0, 1.799], [-1.259, 6.541, 1.799], [-1.259, 0.727, 2.313], [-2.518, 2.907, 2.313], [-5.036, -1.454, 2.313], [-1.259, 5.088, 2.313], [-2.518, -1.454, 2.313], [-3.777, 0.727, 2.313], [-5.036, 2.907, 2.313], [-1.26, 0.732, 3.853], [-2.518, 2.912, 3.853], [-5.037, -1.449, 3.856], [-1.262, 5.092, 3.856], [-2.52, -1.449, 3.852], [-3.777, 0.729, 3.854], [-5.038, 2.912, 3.854], [-3.777, 3.638, 4.366], [-5.035, 1.457, 4.367], [-2.518, 1.458, 4.37], [-5.037, -2.903, 4.371], [-1.261, 3.639, 4.371], [-1.264, -0.723, 4.367], [-3.777, -0.723, 4.367], [-3.78, 3.638, 5.912], [-5.035, 1.457, 5.912], [-5.041, -2.898, 5.914], [-2.518, 1.463, 5.916], [-3.779, -0.72, 5.908], [-1.26, 3.638, 5.913], [-1.261, -0.722, 5.912], [-1.259, 6.547, 6.42], [-3.776, 2.183, 6.43], [-5.036, 0.002, 6.426], [-3.779, -2.171, 6.424], [-2.522, 4.362, 6.429], [-2.523, 0.006, 6.426], [-1.261, 2.191, 6.43], [-6.295, 2.188, 7.952], [-3.781, -2.172, 7.969], [-5.032, 0.007, 7.972], [-3.771, 2.187, 7.975], [-2.523, 4.363, 7.978], [-2.523, 0.006, 7.974], [-1.264, 2.191, 7.972], [-5.029, 2.916, 8.454], [-1.259, 5.089, 8.458], [-1.265, 0.738, 8.458], [-5.042, -1.447, 8.489], [-2.521, -1.448, 8.492], [-3.779, 0.738, 8.494], [-2.517, 2.913, 8.5], [-5.039, 2.913, 9.991], [-1.26, 0.732, 10.003], [-1.259, 5.098, 10.004], [-2.518, 2.915, 10.088], [-5.042, -1.459, 10.094], [-3.782, 0.749, 10.098], [-2.507, -1.451, 10.101], [-5.038, -2.947, 10.463], [-5.074, 1.487, 10.47], [-1.225, -0.704, 10.463], [-3.778, -0.719, 10.551], [-3.797, 3.62, 10.579], [-1.262, 3.661, 10.585], [-2.495, 1.46, 10.596], [-6.226, 2.23, 12.439], [-1.306, 3.856, 12.693], [-3.873, 3.555, 12.7], [-2.313, 1.384, 12.718], [-3.792, -0.705, 12.726], [-2.614, 3.951, 15.069], [-2.058, 1.321, 15.41], [-4.251, 2.355, 18.731], [-5.494, -1.278, 18.719], [-1.722, -0.564, 18.694], [-3.391, -1.998, 20.216], [-5.932, 0.898, 20.215], [-2.138, 1.607, 20.197], [-2.556, 3.771, 21.698], [-3.838, 0.185, 21.703], [-5.068, -3.446, 21.699]]}, "structure_relaxed_in_r2scan": {"lattice_angstrom": [[-1.259, 6.541, 0.0], [-5.035, -4.361, 0.0], [-1.748, -4.94, 36.952]], "species": ["Te", "Te", "Te", "Pt", "Pt", "Pt", "C", "C", "C", "C", "C", "C", "C", "C", "C", "C", "C", "C", "C", "C", "C", "C", "C", "C", "C", "C", "C", "C", "C", "C", "C", "C", "C", "C", "C", "C", "C", "C", "C", "C", "C", "C", "C", "C", "C", "C", "C", "C", "C", "C", "C", "C", "C", "C", "C", "C", "C", "C", "C", "C", "C", "C", "C", "C", "C", "C", "C", "C", "C", "C", "C", "C", "C", "C", "C", "C", "C", "C", "C", "C", "C", "C", "C", "C", "C", "C", "C", "C", "C", "C", "C", "C", "C", "C", "C", "C", "C", "C", "C", "C", "C", "C", "C", "C", "C", "C", "C", "C", "C", "C", "C", "C", "C", "C", "C", "C", "C", "C", "C", "C", "C", "C", "C", "C", "C", "C", "C", "C", "C", "C", "C", "C", "C", "C", "C", "C", "C", "C", "C", "C", "C", "C", "C", "C", "C", "C", "Te", "Pt", "Pt", "Pt", "Te", "Te", "Te", "Te", "Te", "Te", "Pt", "Pt", "Pt", "Te", "Te", "Te"], "cartesian_positions_angstrom": [[-5.049, -0.016, -12.312], [-3.808, 3.635, -11.602], [-1.269, 0.713, -10.745], [-1.541, 3.273, -10.398], [-5.226, 1.825, -10.362], [-3.378, -0.765, -10.362], [-5.048, 2.859, -8.488], [-2.479, 2.93, -8.498], [-2.562, -1.422, -8.484], [-1.267, 0.73, -8.477], [-1.246, 5.104, -8.445], [-5.052, -1.446, -8.441], [-3.784, 0.715, -8.439], [-3.782, 3.636, -8.098], [-5.039, -2.911, -8.037], [-1.269, -0.724, -8.037], [-2.521, 1.462, -8.035], [-1.257, 3.649, -7.945], [-5.036, 1.445, -7.925], [-3.795, -0.723, -7.934], [-3.781, 3.634, -6.46], [-2.523, 1.459, -6.436], [-5.038, -2.906, -6.436], [-1.268, -0.726, -6.436], [-1.259, 3.643, -6.397], [-5.036, 1.448, -6.389], [-3.792, -0.725, -6.39], [-2.528, 4.363, -5.929], [-3.778, 2.186, -5.923], [-3.779, -2.184, -5.926], [-1.262, 2.182, -5.919], [-2.524, 0.004, -5.919], [-0.008, 0.001, -5.917], [-5.042, 0.002, -5.88], [-1.259, 2.178, -4.368], [-2.516, 0.002, -4.369], [-3.773, 2.186, -4.371], [-2.524, 4.362, -4.374], [-3.775, -2.186, -4.372], [-0.006, 0.002, -4.369], [-5.036, -0.0, -4.354], [-5.034, -1.456, -3.854], [-1.262, 5.088, -3.855], [-3.776, 0.729, -3.854], [-5.036, 2.906, -3.857], [-1.26, 0.727, -3.854], [-2.518, 2.909, -3.858], [-2.519, -1.454, -3.858], [-5.036, -1.454, -2.313], [-1.259, 5.088, -2.313], [-3.777, 0.727, -2.313], [-5.036, 2.907, -2.313], [-1.259, 0.727, -2.313], [-2.518, 2.907, -2.313], [-2.518, -1.454, -2.313], [-3.777, -0.727, -1.799], [-5.036, 1.454, -1.799], [-2.518, 1.454, -1.799], [-3.777, 3.634, -1.799], [-5.036, -2.907, -1.799], [-1.259, 3.634, -1.799], [-1.259, -0.727, -1.799], [-3.777, -0.727, -0.257], [-5.036, 1.454, -0.257], [-2.518, 1.454, -0.257], [-3.777, 3.634, -0.257], [-5.036, -2.907, -0.257], [-1.259, 3.634, -0.257], [-1.259, -0.727, -0.257], [-2.518, 0.0, 0.257], [-3.777, 2.18, 0.257], [-1.259, 2.18, 0.257], [-2.518, 4.361, 0.257], [-3.777, -2.18, 0.257], [-5.036, 0.0, 0.257], [-1.259, 6.541, 0.257], [-2.518, 0.0, 1.799], [-3.777, 2.18, 1.799], [-1.259, 2.18, 1.799], [-2.518, 4.361, 1.799], [-3.777, -2.18, 1.799], [-5.036, 0.0, 1.799], [-1.259, 6.541, 1.799], [-1.259, 0.727, 2.313], [-2.518, 2.907, 2.313], [-5.036, -1.454, 2.313], [-1.259, 5.088, 2.313], [-2.518, -1.454, 2.313], [-3.777, 0.727, 2.313], [-5.036, 2.907, 2.313], [-1.259, 0.729, 3.856], [-2.519, 2.909, 3.856], [-5.036, -1.452, 3.854], [-1.259, 5.09, 3.854], [-2.518, -1.452, 3.854], [-3.777, 0.729, 3.853], [-5.036, 2.909, 3.854], [-3.778, 3.636, 4.368], [-5.034, 1.456, 4.368], [-2.518, 1.455, 4.368], [-5.034, -2.904, 4.369], [-1.258, 3.637, 4.368], [-1.259, -0.725, 4.369], [-3.777, -0.724, 4.366], [-3.776, 3.636, 5.911], [-5.034, 1.454, 5.91], [-5.034, -2.904, 5.912], [-2.517, 1.454, 5.91], [-3.777, -0.724, 5.907], [-1.26, 3.636, 5.911], [-1.263, -0.726, 5.911], [-1.26, 6.542, 6.419], [-3.772, 2.18, 6.421], [-5.033, -0.0, 6.424], [-3.774, -2.173, 6.424], [-2.521, 4.36, 6.425], [-2.522, 0.001, 6.425], [-1.259, 2.184, 6.425], [-6.298, 2.183, 7.955], [-3.776, -2.171, 7.97], [-5.034, -0.001, 7.971], [-3.772, 2.184, 7.968], [-2.523, 4.361, 7.97], [-2.525, 0.004, 7.972], [-1.263, 2.189, 7.973], [-5.027, 2.917, 8.449], [-1.261, 5.079, 8.457], [-1.27, 0.734, 8.458], [-5.038, -1.452, 8.486], [-2.516, -1.448, 8.486], [-3.78, 0.734, 8.493], [-2.52, 2.912, 8.497], [-5.034, 2.92, 9.981], [-1.27, 0.734, 10.01], [-1.261, 5.087, 9.996], [-2.523, 2.911, 10.089], [-5.042, -1.461, 10.084], [-3.786, 0.743, 10.089], [-2.511, -1.448, 10.098], [-5.04, -2.942, 10.44], [-5.073, 1.489, 10.462], [-1.234, -0.705, 10.44], [-3.781, -0.722, 10.526], [-3.799, 3.628, 10.561], [-1.257, 3.649, 10.569], [-2.51, 1.455, 10.581], [-6.117, 2.152, 12.386], [-1.314, 3.817, 12.712], [-3.866, 3.566, 12.738], [-2.34, 1.351, 12.718], [-3.805, -0.732, 12.719], [-2.574, 3.938, 15.116], [-2.015, 1.251, 15.384], [-4.266, 2.332, 18.77], [-5.491, -1.275, 18.758], [-1.712, -0.594, 18.74], [-3.397, -2.02, 20.241], [-5.929, 0.88, 20.262], [-2.133, 1.6, 20.209], [-2.561, 3.75, 21.704], [-3.804, 0.168, 21.707], [-5.075, -3.46, 21.702]]}}, {"contact_face": "(0001)", "contact_strains_percent": [-5.0, -5.0], "area_angstrom2": 38.4, "formula": "C140Pt9Te12", "electron_barrier_eV": 4.37, "hole_barrier_eV": 0.93, "interface_energy_J_per_m2": 3.72, "k_mesh": [6, 6, 1], "largest_force_eV_per_angstrom": 0.098, "relaxation_settled": true, "thickest_mixed_layer_angstrom": 0.0, "contact_atoms": 21, "contact_atoms_over_3.6_angstrom_from_the_semiconductors": 11, "structure_from_the_learned_potential": {"lattice_angstrom": [[-1.259, 6.541, 0.0], [-5.035, -4.361, 0.0], [-2.179, -3.7, 36.386]], "species": ["Te", "Te", "Te", "Pt", "Pt", "Pt", "C", "C", "C", "C", "C", "C", "C", "C", "C", "C", "C", "C", "C", "C", "C", "C", "C", "C", "C", "C", "C", "C", "C", "C", "C", "C", "C", "C", "C", "C", "C", "C", "C", "C", "C", "C", "C", "C", "C", "C", "C", "C", "C", "C", "C", "C", "C", "C", "C", "C", "C", "C", "C", "C", "C", "C", "C", "C", "C", "C", "C", "C", "C", "C", "C", "C", "C", "C", "C", "C", "C", "C", "C", "C", "C", "C", "C", "C", "C", "C", "C", "C", "C", "C", "C", "C", "C", "C", "C", "C", "C", "C", "C", "C", "C", "C", "C", "C", "C", "C", "C", "C", "C", "C", "C", "C", "C", "C", "C", "C", "C", "C", "C", "C", "C", "C", "C", "C", "C", "C", "C", "C", "C", "C", "C", "C", "C", "C", "C", "C", "C", "C", "C", "C", "C", "C", "C", "C", "C", "C", "Te", "Pt", "Pt", "Pt", "Te", "Te", "Te", "Te", "Te", "Pt", "Pt", "Pt", "Te", "Te", "Te"], "cartesian_positions_angstrom": [[-1.25, -0.712, -12.397], [-3.766, 2.192, -11.65], [-5.035, -1.445, -10.656], [-2.323, 4.035, -10.369], [-4.828, -4.013, -10.375], [-2.909, 0.011, -10.372], [-2.499, 2.968, -8.487], [-5.076, 2.901, -8.489], [-3.734, 0.702, -8.488], [-1.289, 5.069, -8.448], [-2.522, -1.398, -8.443], [-1.211, 0.724, -8.443], [-5.028, -1.442, -8.396], [-3.78, 3.656, -8.053], [-5.028, 1.445, -8.052], [-2.497, 1.474, -8.053], [-1.252, -0.716, -7.959], [-1.258, 3.646, -7.931], [-5.024, -2.903, -7.933], [-3.765, -0.711, -7.928], [-3.783, 3.643, -6.43], [-5.03, 1.45, -6.432], [-2.506, 1.476, -6.437], [-1.255, -0.719, -6.402], [-1.251, 3.646, -6.389], [-3.774, -0.724, -6.389], [-5.035, -2.895, -6.389], [-3.773, 2.187, -5.933], [-2.513, 0.014, -5.908], [-2.521, 4.37, -5.903], [-6.287, 2.183, -5.907], [-5.028, 0.01, -5.894], [-3.772, -2.173, -5.895], [-1.261, 2.188, -5.896], [-3.771, 2.185, -4.37], [-2.516, 0.015, -4.362], [-2.52, 4.365, -4.363], [-5.026, 0.011, -4.356], [-6.286, 2.183, -4.364], [-3.772, -2.179, -4.355], [-1.26, 2.188, -4.359], [-5.033, -1.446, -3.85], [-1.255, 5.091, -3.85], [-3.771, 0.739, -3.845], [-5.028, 2.908, -3.848], [-1.254, 0.735, -3.848], [-2.516, 2.917, -3.85], [-2.515, -1.444, -3.849], [-5.036, -1.454, -2.313], [-1.259, 5.088, -2.313], [-3.777, 0.727, -2.313], [-5.036, 2.907, -2.313], [-1.259, 0.727, -2.313], [-2.518, 2.907, -2.313], [-2.518, -1.454, -2.313], [-3.777, -0.727, -1.799], [-5.036, 1.454, -1.799], [-2.518, 1.454, -1.799], [-3.777, 3.634, -1.799], [-5.036, -2.907, -1.799], [-1.259, 3.634, -1.799], [-1.259, -0.727, -1.799], [-3.777, -0.727, -0.257], [-5.036, 1.454, -0.257], [-2.518, 1.454, -0.257], [-3.777, 3.634, -0.257], [-5.036, -2.907, -0.257], [-1.259, 3.634, -0.257], [-1.259, -0.727, -0.257], [-2.518, 0.0, 0.257], [-3.777, 2.18, 0.257], [-1.259, 2.18, 0.257], [-2.518, 4.361, 0.257], [-3.777, -2.18, 0.257], [-5.036, 0.0, 0.257], [-1.259, 6.541, 0.257], [-2.518, 0.0, 1.799], [-3.777, 2.18, 1.799], [-1.259, 2.18, 1.799], [-2.518, 4.361, 1.799], [-3.777, -2.18, 1.799], [-5.036, 0.0, 1.799], [-1.259, 6.541, 1.799], [-1.259, 0.727, 2.313], [-2.518, 2.907, 2.313], [-5.036, -1.454, 2.313], [-1.259, 5.088, 2.313], [-2.518, -1.454, 2.313], [-3.777, 0.727, 2.313], [-5.036, 2.907, 2.313], [-1.259, 0.728, 3.851], [-2.52, 2.905, 3.848], [-5.036, -1.454, 3.849], [-1.26, 5.085, 3.85], [-2.519, -1.457, 3.85], [-3.778, 0.725, 3.85], [-5.038, 2.904, 3.847], [-5.036, -2.905, 4.366], [-1.261, -0.728, 4.362], [-3.774, -0.731, 4.362], [-3.781, 3.629, 4.364], [-2.518, 1.453, 4.367], [-1.259, 3.63, 4.36], [-5.036, 1.453, 4.363], [-5.034, -2.908, 5.904], [-1.261, -0.728, 5.899], [-3.774, -0.733, 5.9], [-3.783, 3.628, 5.903], [-2.516, 1.449, 5.911], [-5.036, 1.45, 5.9], [-1.261, 3.628, 5.899], [-5.037, -4.358, 6.406], [-2.529, 4.354, 6.408], [-5.03, -0.01, 6.407], [-2.516, -0.006, 6.42], [-3.779, -2.184, 6.421], [-1.258, 2.177, 6.423], [-3.779, 2.174, 6.421], [-5.037, -4.357, 7.941], [-5.032, -0.008, 7.941], [-2.528, 4.352, 7.944], [-2.52, -0.007, 7.968], [-1.258, 2.178, 7.97], [-3.776, 2.175, 7.97], [-3.777, -2.185, 7.975], [-1.263, 5.082, 8.397], [-1.259, 0.724, 8.476], [-2.52, 2.904, 8.47], [-3.779, 0.72, 8.472], [-2.522, -1.458, 8.487], [-5.034, -1.459, 8.483], [-5.036, 2.904, 8.478], [-1.264, 5.086, 9.887], [-1.256, 0.709, 10.066], [-2.513, 2.918, 10.062], [-3.795, 0.718, 10.061], [-2.508, -1.461, 10.091], [-5.043, 2.903, 10.088], [-5.035, -1.446, 10.09], [-1.224, -0.756, 10.457], [-5.081, 1.427, 10.443], [-1.258, 3.682, 10.452], [-2.525, 1.449, 10.524], [-5.051, -2.917, 10.58], [-3.781, -0.72, 10.589], [-3.766, 3.631, 10.594], [-1.263, 5.085, 12.42], [-5.016, -3.06, 12.696], [-3.915, -0.673, 12.704], [-3.663, 3.723, 12.705], [-2.519, 1.453, 12.733], [-3.786, -2.192, 14.936], [-4.68, 2.106, 18.026], [-2.147, -0.771, 18.061], [-0.922, 2.857, 18.052], [-0.47, 0.678, 19.55], [-4.263, -0.06, 19.548], [-3.021, 3.574, 19.547], [-3.845, -2.217, 21.072], [-2.569, 1.391, 21.037], [-1.341, 5.019, 21.034]]}, "structure_relaxed_in_r2scan": {"lattice_angstrom": [[-1.259, 6.541, 0.0], [-5.035, -4.361, 0.0], [-2.089, -3.699, 36.2]], "species": ["Te", "Te", "Te", "Pt", "Pt", "Pt", "C", "C", "C", "C", "C", "C", "C", "C", "C", "C", "C", "C", "C", "C", "C", "C", "C", "C", "C", "C", "C", "C", "C", "C", "C", "C", "C", "C", "C", "C", "C", "C", "C", "C", "C", "C", "C", "C", "C", "C", "C", "C", "C", "C", "C", "C", "C", "C", "C", "C", "C", "C", "C", "C", "C", "C", "C", "C", "C", "C", "C", "C", "C", "C", "C", "C", "C", "C", "C", "C", "C", "C", "C", "C", "C", "C", "C", "C", "C", "C", "C", "C", "C", "C", "C", "C", "C", "C", "C", "C", "C", "C", "C", "C", "C", "C", "C", "C", "C", "C", "C", "C", "C", "C", "C", "C", "C", "C", "C", "C", "C", "C", "C", "C", "C", "C", "C", "C", "C", "C", "C", "C", "C", "C", "C", "C", "C", "C", "C", "C", "C", "C", "C", "C", "C", "C", "C", "C", "C", "C", "Te", "Pt", "Pt", "Pt", "Te", "Te", "Te", "Te", "Te", "Pt", "Pt", "Pt", "Te", "Te", "Te"], "cartesian_positions_angstrom": [[-1.267, -0.7, -12.31], [-3.772, 2.193, -11.61], [-5.048, -1.429, -10.671], [-2.319, 4.011, -10.367], [-4.806, -3.969, -10.397], [-2.947, 0.018, -10.38], [-2.509, 2.96, -8.486], [-5.083, 2.894, -8.495], [-3.74, 0.699, -8.487], [-1.292, 5.059, -8.47], [-2.528, -1.412, -8.466], [-1.218, 0.719, -8.467], [-5.038, -1.449, -8.399], [-3.798, 3.643, -8.058], [-5.036, 1.435, -8.066], [-2.501, 1.47, -8.061], [-1.26, -0.724, -7.988], [-1.261, 3.635, -7.937], [-5.034, -2.905, -7.947], [-3.779, -0.721, -7.944], [-3.792, 3.636, -6.442], [-5.031, 1.442, -6.443], [-2.509, 1.469, -6.439], [-1.26, -0.725, -6.417], [-1.255, 3.636, -6.397], [-3.778, -0.728, -6.399], [-5.036, -2.902, -6.4], [-3.778, 2.181, -5.941], [-2.516, 0.009, -5.919], [-2.524, 4.361, -5.917], [-6.292, 2.178, -5.919], [-5.034, 0.004, -5.904], [-3.776, -2.181, -5.903], [-1.259, 2.183, -5.903], [-3.777, 2.18, -4.376], [-2.516, 0.006, -4.37], [-2.523, 4.361, -4.369], [-5.034, 0.004, -4.364], [-6.291, 2.177, -4.369], [-3.774, -2.182, -4.363], [-1.262, 2.181, -4.364], [-5.035, -1.453, -3.854], [-1.26, 5.087, -3.855], [-3.775, 0.729, -3.856], [-5.034, 2.906, -3.857], [-1.258, 0.728, -3.855], [-2.52, 2.908, -3.856], [-2.517, -1.451, -3.855], [-5.036, -1.454, -2.313], [-1.259, 5.088, -2.313], [-3.777, 0.727, -2.313], [-5.036, 2.907, -2.313], [-1.259, 0.727, -2.313], [-2.518, 2.907, -2.313], [-2.518, -1.454, -2.313], [-3.777, -0.727, -1.799], [-5.036, 1.454, -1.799], [-2.518, 1.454, -1.799], [-3.777, 3.634, -1.799], [-5.036, -2.907, -1.799], [-1.259, 3.634, -1.799], [-1.259, -0.727, -1.799], [-3.777, -0.727, -0.257], [-5.036, 1.454, -0.257], [-2.518, 1.454, -0.257], [-3.777, 3.634, -0.257], [-5.036, -2.907, -0.257], [-1.259, 3.634, -0.257], [-1.259, -0.727, -0.257], [-2.518, 0.0, 0.257], [-3.777, 2.18, 0.257], [-1.259, 2.18, 0.257], [-2.518, 4.361, 0.257], [-3.777, -2.18, 0.257], [-5.036, 0.0, 0.257], [-1.259, 6.541, 0.257], [-2.518, 0.0, 1.799], [-3.777, 2.18, 1.799], [-1.259, 2.18, 1.799], [-2.518, 4.361, 1.799], [-3.777, -2.18, 1.799], [-5.036, 0.0, 1.799], [-1.259, 6.541, 1.799], [-1.259, 0.727, 2.313], [-2.518, 2.907, 2.313], [-5.036, -1.454, 2.313], [-1.259, 5.088, 2.313], [-2.518, -1.454, 2.313], [-3.777, 0.727, 2.313], [-5.036, 2.907, 2.313], [-1.261, 0.727, 3.856], [-2.519, 2.907, 3.855], [-5.037, -1.454, 3.854], [-1.262, 5.087, 3.856], [-2.52, -1.454, 3.854], [-3.778, 0.727, 3.856], [-5.038, 2.906, 3.854], [-5.036, -2.906, 4.366], [-1.262, -0.727, 4.368], [-3.777, -0.728, 4.366], [-3.78, 3.632, 4.365], [-2.519, 1.453, 4.371], [-1.26, 3.632, 4.368], [-5.037, 1.452, 4.368], [-5.038, -2.904, 5.908], [-1.263, -0.726, 5.91], [-3.776, -0.73, 5.908], [-3.782, 3.631, 5.907], [-2.521, 1.453, 5.918], [-5.035, 1.454, 5.909], [-1.262, 3.63, 5.91], [-5.036, -4.353, 6.415], [-2.529, 4.356, 6.416], [-5.03, -0.007, 6.415], [-2.52, -0.003, 6.43], [-3.778, -2.182, 6.427], [-1.261, 2.178, 6.431], [-3.779, 2.18, 6.43], [-5.036, -4.354, 7.949], [-5.03, -0.008, 7.949], [-2.529, 4.355, 7.951], [-2.521, -0.006, 7.986], [-1.259, 2.179, 7.984], [-3.782, 2.179, 7.985], [-3.782, -2.182, 7.988], [-1.26, 5.084, 8.395], [-1.258, 0.723, 8.488], [-2.522, 2.907, 8.486], [-3.78, 0.722, 8.487], [-2.523, -1.461, 8.498], [-5.035, -1.456, 8.495], [-5.039, 2.908, 8.494], [-1.26, 5.084, 9.87], [-1.254, 0.715, 10.068], [-2.512, 2.916, 10.07], [-3.79, 0.725, 10.075], [-2.516, -1.464, 10.112], [-5.047, 2.906, 10.108], [-5.033, -1.448, 10.098], [-1.218, -0.757, 10.453], [-5.082, 1.433, 10.446], [-1.254, 3.68, 10.444], [-2.517, 1.453, 10.522], [-5.051, -2.912, 10.59], [-3.78, -0.712, 10.591], [-3.764, 3.622, 10.592], [-1.292, 5.15, 12.365], [-5.025, -3.002, 12.745], [-3.901, -0.663, 12.744], [-3.672, 3.7, 12.749], [-2.515, 1.459, 12.728], [-3.791, -2.157, 14.978], [-4.685, 2.091, 18.004], [-2.13, -0.777, 18.043], [-0.889, 2.816, 18.032], [-0.456, 0.656, 19.531], [-4.257, -0.073, 19.508], [-3.004, 3.552, 19.491], [-3.819, -2.226, 21.014], [-2.581, 1.384, 20.963], [-1.336, 4.991, 20.962]]}}], "notes_on_the_results": {"notes": ["the search could add or remove atoms at the chemical potentials given, as if from a reservoir, and the interface energy includes what that gained; had the two crystals been their only source, with pure elements left over, the same cells would give 4.04 J/m², or less if those elements reacted in turn"]}, "run_times": ["structure search with the learned potential PET-MAD, 3 runs (161 to 195 atoms): 883 to 1,028 s each on 16 vCPUs (AMD EPYC).", "r²SCAN relaxation in our DFT code, 2 runs (161 to 162 atoms): 107 to 162 s each on 16 vCPUs (Intel Xeon).", "r²SCAN single point in our DFT code (162 atoms): 1,153 s on 16 vCPUs (Intel Xeon).", "r²SCAN single point in our DFT code (161 atoms): 253 s on 16 vCPUs (Intel Xeon)."]}